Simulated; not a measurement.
{"material": "amorphous Al₄₉La₃₄Ba₁₇ oxide", "family": "amorphous high-κ oxides", "design": {"base": "Al", "second": "Ba", "second_percent": 17, "third": "La", "third_percent": 34, "fourth": null, "fourth_percent": 0, "nitrogen": 0}, "nominal_atomic_percent": {"Al": 20.29, "Ba": 7.04, "La": 14.08, "O": 58.59}, "method": "The learned potential PET-MAD-S 1.6 cooled 6 melts of about 99 atoms (starting temperature 3800 to 4300 K) at 83 to 95 K/ps, with its pressure corrected to DFT's, to 45% of their starting temperature, and then to 300 K in a few ps. r²SCAN+rVV10 then relaxed each glass's atoms and volume at 0 K. Springs kept the hot anions from pairing. So fast a quench leaves more disorder than a real glass has, and the composition may really crystallise or unmix. VASP then calculated the cells in r²SCAN+rVV10 at one k-point, without spin. A cell counts as relaxed if no force is over 0.15 eV/Å. A learned potential proposes how the ions follow a strain or a field, and directions in which it slides are pinned. That can leave one cell's modulus a fifth too high. The moduli are Voigt's averages, an upper bound. Neighbours are counted within 1.32 times the cation's usual distance to its three nearest anions, and their means are over the cations. The mean bond length averages each kind of bond's median. The formation energy is from the elements' crystals and molecules, whose runs had their own cutoff and k-meshes, with no correction. The electrons' responses are plain r²SCAN's. The spectrum is of independent electrons on a finer mesh, with the empty bands raised by HSE06's shift. Tauc's line is fitted where α is 30,000 to 200,000 per cm, and no gap is given where it ends well below the cells' lowest transitions. The index is at 633 nm, from ε∞ in a finite field, with that spectrum's dispersion.", "check_against_measurements": {"summary": "Against measurements on dense films and bulk glasses of oxides and oxynitrides, this method's mean error, and its root-mean-square error in a change, were: density 1% low and 5% (45 cases); Young's modulus 18% low and 21% (29 cases); index 1% high and 3% (34 cases); dielectric constant κ 3% low and 37% (76 cases); Tauc gap 13% low and 23% (31 cases, and 1 with no value). Over amorphous materials of all sorts, they were 1% high and 2% for 50 bond lengths, and 1% high and 13% for 53 coordination numbers. No formation energy or thermal conductivity was compared.", "properties": {"density": {"bar": "met", "least_change_taken_as_resolved": "12%"}, "Young's modulus": {"bar": "missed, with an error in a change of 21% (23% among films), against a bar of 11% and 64% for predicting no change", "least_change_taken_as_resolved": "26%"}, "refractive index": {"bar": "missed, with an error in a change of 4.1% among films, against a bar of 3.5% and 19% for predicting no change", "least_change_taken_as_resolved": "7%"}, "dielectric constant κ": {"bar": "missed, with an error in a change of 37% (45% among films), against a bar of 15% and 90% for predicting no change", "least_change_taken_as_resolved": "57%"}, "Tauc gap": {"bar": "missed, with an error in a change of 23%, against a bar of 9% and 39% for predicting no change", "least_change_taken_as_resolved": "26%"}, "mean bond length": {"bar": "missed, with an error in a change of 2.7% among films, against a bar of 2% and 22% for predicting no change", "least_change_taken_as_resolved": "4%"}, "mean coordination number": {"bar": "missed, with an error in a change of 13% (15% among films), against a bar of 10% and 69% for predicting no change", "least_change_taken_as_resolved": "17%"}}}, "known_limit": "In the comparison with measurements, five of nine films with much La or Zr had a calculated κ of 1.6 to 1.8 times the measured one, though two of LaLuO₃ had a third too little. So a rise in κ that comes from adding either may not be real.", "density_g_per_cm3": {"mean": 4.798, "standard_error": 0.024, "cells": 6}, "youngs_modulus_gpa": {"mean": 79.61, "standard_error": 3.816, "cells": 6}, "refractive_index": {"mean": 1.839, "standard_error": 0.005, "cells": 4}, "static_dielectric_constant": {"mean": 15.136, "standard_error": 0.402, "cells": 4}, "tauc_gap_ev": {"mean": 5.495, "standard_error": 0.048, "cells": 4}, "mean_coordination": {"mean": 5.533, "standard_error": 0.059, "cells": 6}, "mean_bond_length_angstrom": {"mean": 2.294, "standard_error": 0.01, "cells": 6}, "formation_energy_ev_per_atom": {"mean": -3.415, "standard_error": 0.006, "cells": 6}, "reuss_lower_bound_on_youngs_modulus_gpa": 71.497, "neighbours": {"Al": {"O": {"number": 4.05, "median_distance_angstrom": 1.765}}, "Ba": {"O": {"number": 7.405, "median_distance_angstrom": 2.772}}, "La": {"O": {"number": 6.714, "median_distance_angstrom": 2.488}}, "O": {"Al": {"number": 1.397, "median_distance_angstrom": 1.765}, "Ba": {"number": 0.894, "median_distance_angstrom": 2.772}, "La": {"number": 1.621, "median_distance_angstrom": 2.488}}}, "spectrum": {"note": "Near and below the gap it includes the defect states that so fast a quench leaves.", "photon_energy_ev": [4.5, 5.0, 5.5, 6.0, 6.5, 7.0, 7.5, 8.0, 8.5], "epsilon_2": [0.0, 0.002, 0.044, 0.239, 0.753, 1.727, 2.576, 2.963, 3.212]}, "notes_on_the_results": {"remarks": ["HSE06's highest filled and lowest empty levels at Γ, which may be a defect's, lie 5.06, 4.99, 5.00, 4.88 eV apart in the cells. It puts the six levels on each side of the gap 1.16 eV further apart, on average, than r²SCAN does.", "Tauc's line is fitted to the cells' mean r²SCAN spectrum of independent electrons, raised by that much, where α is 30,000 to 200,000 cm⁻¹. α first reaches 10,000 cm⁻¹ at 5.65 eV and 100,000 cm⁻¹ at 6.50 eV.", "The cells' own indices are 1.828, 1.838, 1.853, 1.838, and those cells' mean density is 4.792 g/cm³."]}, "run_times": ["melt and quench on the learned potential PET-MAD-S 1.6 (with VASP's single points, to correct its pressure), 6 runs (99 atoms): 3,265 to 5,814 s each on 4 vCPUs (Intel Xeon).", "r²SCAN+rVV10 relaxation in VASP, 6 runs (99 atoms): 350 to 1,451 s each on 16 vCPUs (AMD EPYC, Intel Xeon).", "r²SCAN response to a field in VASP, 4 runs (99 atoms): 1,360 to 2,567 s each on 16 vCPUs (AMD EPYC, Intel Xeon).", "r²SCAN+rVV10 force constants in VASP, 4 runs (99 atoms): 725 to 2,033 s each on 16 vCPUs (AMD EPYC, Intel Xeon).", "r²SCAN+rVV10 elastic constants in VASP, 6 runs (99 atoms): 1,333 to 1,733 s each on 16 vCPUs (AMD EPYC, Intel Xeon).", "HSE06 levels in VASP, 4 runs (99 atoms): 286 to 459 s each on 16 vCPUs (AMD EPYC).", "r²SCAN optical spectrum in VASP, 4 runs (99 atoms): 929 to 1,384 s each on 16 vCPUs (AMD EPYC)."]}